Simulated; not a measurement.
{"formula": "Y2ON", "space_group": "C2/c", "property": "orbital make-up of the electronic states", "method": {"name": "r²SCAN, with Löwdin's projections of the states", "program": "our DFT code", "known_error": "In our tests on 61 crystals, our DFT code and VASP agreed within 0.05 eV on a centre and 1 point on a share nine times in ten, but another choice of orbitals often changes a share by 10 to 60% of itself, and typically moves a centre by 0.1 eV, or by 0.3 for an early metal's d and 0.7 for a metal's p."}, "notes": ["Our DFT code projects the states on free atoms' orbitals, made orthogonal by Löwdin's method, and our own script averages over energy, so counts and shares are approximate.", "A shell's centre is the mean energy of the middle 80% of its filled states, over all its element's atoms, and its marks are the means around their 10% and 90% points. Its count includes its share of the bonds, so a formally empty shell has one too.", "What a shell has below the lowest energy that is counted, as in the 2s bands of N, O and F, is left out, so its count can be short.", "Energies are from the Fermi level, and states are counted down to −12 eV. A shell may have gaps between its marks, so its centre is a mean and needn't be a level. Weight in a distant band can pull a mark far out, and the centre too.", "Densities of states are of both spins, and are converged to about 5%, except beside narrow peaks and in dips. Those at the Fermi level are averaged over about 0.1 eV, so beside a steep edge they take in its tail.", "The rest of the states lies in shells that aren't named, such as most elements' outer s, or in no orbital, as between the atoms. Most metals' empty p shells aren't projected on, so their neighbours' counts and shares take in part of that weight.", "The d shell of Y is wide enough to take in part of the neighbours' states, so its weight in the filled states and at the Fermi level can be too high."], "structure": {"cell": {"a": 6.845, "b": 13.691, "c": 5.931, "beta": 125.22}, "sites": [["Y", "8f", 0.2404, 0.0625, 0.2422], ["Y", "8f", 0.2458, 0.1875, 0.7417], ["O", "4e", 0, 0.4366, 0.25], ["O", "4e", 0, 0.6883, 0.25], ["N", "4e", 0, 0.1873, 0.25], ["N", "4e", 0, 0.9378, 0.25]], "relaxed_in": "r²SCAN", "starting_structure": "a calculated one from the Alexandria database"}, "values": {"filled_shells": {"Y 4d": {"electrons_per_atom": 1.6, "centre_eV": -4.04, "lower_mark_eV": -6.8, "upper_mark_eV": -0.5}, "O 2p": {"electrons_per_atom": 4.9, "centre_eV": -6.38, "lower_mark_eV": -7.0, "upper_mark_eV": -5.4}, "N 2p": {"electrons_per_atom": 4.1, "centre_eV": -4.2, "lower_mark_eV": -5.0, "upper_mark_eV": -3.6}}, "states_at_the_fermi_level_per_eV_per_atom": 0.22, "mean_states_per_eV_per_atom_in_ranges_from_the_fermi_level": {"−1.5 to 0 eV": 0.15, "−0.3 to 0 eV": 0.22, "0 to 0.3 eV": 0.24, "0 to 1.5 eV": 0.33}, "shares_at_the_fermi_level_percent": {"Y 4d": 86, "N 2p": 6, "O 2p": 5, "the rest": 3}, "states_at_the_fermi_level_per_eV_per_atom_of_its_element": {"Y 4d": 0.38, "O 2p": 0.046, "N 2p": 0.051}}, "ground_state": {"method": "r²SCAN", "program": "our DFT code", "energy_above_hull_meV_per_atom": 30, "magnetic_order": "none"}, "notes_on_the_results": {"notes": ["Within 1.5 eV of the Fermi level the density of states, per eV and atom and averaged over about 0.1 eV, is highest (0.40) at +1.15 eV. Within 1.5 eV of the Fermi level it is lowest (0.073) at the lower end of that range."]}, "run_times": {"this_property": ["Our DFT code, r²SCAN single point with density of states (16 atoms, 7×7×7 k-mesh, 13×13×13 k-mesh for the density of states): 67 s on 16 vCPUs (AMD EPYC)."]}}